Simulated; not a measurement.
{"material": "amorphous Si₆₂H₂₂B₁₆ at 1.981 g/cm³", "nominal_atomic_percent": {"B": 16.0, "H": 22.0, "Si": 62.0}, "how_its_cells_were_made": "Learned potentials (NEPs) cooled 6 melts of about 118 atoms (starting temperature 2400 to 2500 K) at 5.4 to 85 K/ps, at the stated density. Of several coolings of each, the amorphous one of lowest energy was annealed by the learned potential PET-MAD. The amorphous ones were 6 from NEP89. VASP, in r²SCAN+rVV10 without spin, then relaxed each glass's atoms at 0 K. Springs hindered gas molecules from forming while it was hot. The density is an input. So fast a quench leaves far more dangling bonds than a real film has, and the composition may really crystallise or unmix.", "cell": "Number 5 of 6. One cell's values scatter about the glass's.", "atoms_in_the_cell": {"B": 19, "H": 27, "Si": 75}, "structure": {"method": "A learned potential's quench, last relaxed in r²SCAN+rVV10 by our DFT code.", "cubic_cell_side_angstrom": 12.516, "positions_angstrom": {"B": [[10.44, 4.88, 11.15], [0.5, 12.17, 3.24], [4.55, 9.99, 2.51], [11.35, 5.03, 3.74], [3.25, 5.48, 8.26], [2.39, 5.08, 9.8], [3.36, 11.16, 2.31], [1.85, 10.74, 1.18], [11.5, 4.91, 9.8], [1.7, 10.86, 2.95], [0.5, 9.78, 7.96], [0.48, 11.75, 0.46], [3.61, 6.9, 1.28], [9.38, 7.85, 1.36], [9.76, 5.24, 9.61], [12.23, 0.05, 1.75], [9.3, 11.26, 2.62], [0.26, 10.93, 1.97], [4.08, 5.87, 9.57]], "H": [[8.97, 4.44, 9.19], [9.59, 0.6, 5.82], [10.39, 5.16, 3.04], [1.76, 9.91, 3.68], [9.35, 2.66, 0.48], [9.93, 8.5, 2.2], [8.33, 4.85, 7.34], [11.77, 0.75, 7.09], [2.21, 3.94, 9.41], [12.03, 4.66, 6.63], [8.65, 2.9, 2.52], [1.29, 2.33, 5.32], [9.86, 12.02, 3.4], [10.62, 3.32, 1.48], [12.05, 3.91, 3.36], [11.9, 9.96, 7.53], [11.85, 7.93, 3.53], [11.1, 9.84, 5.34], [12.02, 3.82, 9.77], [12.01, 10.04, 2.1], [12.5, 12.39, 4.3], [2.1, 9.76, 0.56], [11.09, 0.4, 1.66], [1.89, 11.8, 0.41], [10.29, 3.9, 11.8], [9.6, 6.66, 1.4], [10.04, 10.6, 1.96]], "Si": [[12.33, 1.27, 10.13], [5.5, 6.8, 10.74], [9.79, 9.36, 5.89], [10.06, 11.48, 10.11], [0.07, 6.64, 3.72], [7.07, 7.91, 3.71], [7.21, 3.03, 2.89], [2.58, 12.48, 3.79], [0.59, 6.04, 9.3], [5.43, 11.38, 8.56], [3.53, 7.26, 4.97], [3.95, 1.66, 6.72], [1.81, 6.28, 2.16], [9.45, 8.49, 11.98], [1.71, 11.38, 7.7], [0.48, 9.67, 9.97], [0.68, 5.22, 0.47], [11.16, 8.24, 10.39], [3.39, 0.6, 10.63], [12.29, 11.6, 11.07], [4.02, 4.87, 0.96], [8.27, 10.35, 11.1], [6.49, 0.77, 3.06], [6.44, 2.88, 9.35], [9.88, 1.31, 10.18], [6.34, 6.77, 7.24], [9.26, 10.7, 7.86], [6.56, 2.38, 11.72], [2.9, 4.27, 2.93], [7.33, 4.02, 5.02], [6.97, 11.89, 5.05], [6.96, 5.91, 12.43], [8.39, 10.1, 4.01], [0.5, 0.93, 7.92], [8.48, 2.05, 8.28], [4.86, 1.2, 8.83], [9.54, 7.13, 8.85], [0.86, 1.62, 1.18], [4.16, 8.0, 2.84], [8.53, 0.14, 6.77], [10.87, 4.92, 5.73], [3.27, 7.69, 8.5], [4.12, 8.1, 12.18], [11.84, 6.24, 11.45], [4.66, 8.3, 6.71], [2.44, 4.29, 11.71], [9.76, 6.99, 6.39], [4.39, 0.5, 1.96], [6.19, 3.97, 0.9], [5.37, 4.77, 8.11], [7.31, 7.79, 1.36], [5.11, 10.69, 6.27], [7.18, 7.74, 9.16], [1.31, 6.82, 5.69], [7.68, 6.38, 5.39], [5.66, 9.44, 0.86], [12.06, 3.57, 1.68], [9.01, 3.71, 6.62], [8.96, 6.27, 11.26], [2.23, 4.86, 6.63], [3.29, 11.05, 9.49], [8.05, 12.36, 1.5], [1.63, 2.06, 11.47], [8.69, 1.52, 12.31], [2.71, 1.98, 2.56], [1.75, 2.56, 6.74], [7.3, 10.05, 9.02], [2.72, 8.96, 10.45], [5.15, 0.52, 12.16], [1.04, 7.87, 7.73], [5.29, 3.54, 6.06], [6.67, 11.29, 12.48], [3.84, 4.92, 4.93], [3.25, 12.04, 5.97], [5.85, 9.88, 4.02]]}}, "density": {"method": "It's an input.", "g_per_cm3": 1.98}, "pressure": {"method": "The static pressure at that density, in r²SCAN+rVV10 by our DFT code.", "known_error": "It was within 1.5 GPa of VASP's in 19 films. It depends on the quench, and isn't a prediction of a deposited film's stress.", "gpa": -1.4}, "thermal_conductivity": {"method": "Calculated by the harmonic theory of Allen and Feldman, in r²SCAN+rVV10 without spin, by our plane-wave PAW DFT code. That relaxed the cell's atoms again at its volume, to 0.003 eV/Å, and found its force constants by perturbation theory, at 500 eV and the k-point (¼, ¼, ¼). They were interpolated to 4×4×4 wavevectors. The long-ranged forces of the Born charges are left out in this cell, where the filled and empty levels at that k-point, which may be a defect's, lie within 0.5 eV, and the levels there are smeared by 0.05 eV. A mode's diffusivity sums its couplings to the others by the heat flux, and we gave that sum's delta function a Gaussian's standard deviation of 1.1 meV, which is four spacings of the lower half of the modes. The modes have Bose–Einstein statistics, and the structure is frozen at every temperature. Anharmonicity, the long free paths of sound waves, any electrons' heat and a film's interfaces are left out.", "known_error": "It failed its check, and can read far too low. For 17 films of silicon nitride, silicon and carbon at room temperature, it gave a median 0.7 of the measured value, and 0.4 to 1.0 for eight in ten. It told them apart no better than one constant does. Hydrogenated silicon came out at a third of the measured value, and a bulk diamond-like carbon at under a tenth. Three carbon films read 0.8 to 1.5 at room temperature, and 0.4 to 0.9 at 100 K.", "cautions": ["Some of these results are doubtful; see the notes after them."], "at_300_k_w_per_m_k": 0.577, "along_x_y_and_z_at_300_k_w_per_m_k": [0.508, 0.573, 0.651], "by_temperature_w_per_m_k": {"100 K": 0.353, "150 K": 0.459, "200 K": 0.519, "250 K": 0.555, "300 K": 0.577, "400 K": 0.602, "500 K": 0.615, "600 K": 0.622}, "notes_on_the_results": {"cautions": ["In this cell, halving or doubling the Gaussian changes the value at 100 K by 12%."]}}, "run_times": ["r²SCAN+rVV10 relaxation, perturbation theory and Allen–Feldman sums in our DFT code (121 atoms): 1,744 s on 16 vCPUs (AMD EPYC)."]}